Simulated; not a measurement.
{"fragment": "CH2C(C)C(C)CH2O", "formula": "C6H4O", "covered_by": "O*, 12 in the cell, or 11.8 a nm²", "face": "Ru(0001)", "about": "Part of a network of reactions for the thermal atomic layer deposition of Ru on itself. The slab was cut from the crystal at rev-vdW-DF2's lattice (a = 2.711, c = 4.276 Å), and is 6.4 Å thick, with its lowest 50% of atoms held. In rev-vdW-DF2's tests of this slab with Cl, CO and an adatom, a finer k-mesh than the energies' moved an energy of adsorption by up to 0.01 eV (0.5%), a wider cell (where the site was the same) by 0.01 eV (0.6%), and more held layers by 0.07 eV (3.3%), where the percentages are of those energies' mean size.", "method": "Plane-wave PAW DFT in our DFT code. rev-vdW-DF2 made the structures and vibrations, from starts that learned potentials proposed, and r²SCAN+rVV10, optB88-vdW and RPBE are single points on those structures. optB88-vdW is close kin to rev-vdW-DF2, so their agreement shows little. RPBE has no dispersion, so it binds large fragments too weakly, to the slab and to each other. A star marks what is adsorbed. Energies are electronic, with no zero-point energy unless they say so. PET-MAD ran with D3 dispersion. The slab is Ru64, with its lowest 32 atoms held, in a cell of 1.02 nm² by 25 Å, with a dipole correction. Its k-mesh is 2×2 shifted for structures and 3×3 shifted for energies, which are extrapolated from a Gaussian smearing of 0.2 eV. Each energy had a search for lower electronic states. rev-vdW-DF2's also tested for a magnet, and the other methods have spin only where it found one. In a bond or a structure the slab's atoms are marked (s) and the layer's (l), and z is from the slab's highest atom under the layer alone. Atoms count as bonded within 1.22 times the sum of their covalent radii plus 0.1 Å, and hollows of different stacking aren't told apart. Wavenumbers are with the slab held still, so by the reduced mass the stretch of a bond to one of its atoms is too low, by up to about half where that atom is much the lighter. The layer is held still too, so the stretch of a heavy atom's bond to one of its light atoms can be several times too low. The layer's copies are spectators, and whatever the equation names is added to them. Every structure has that same count, which stay whole on the slab but are arranged anew, and its energy is taken against the layer alone, as its own search arranged it, which needn't be the lowest way. What is added can squeeze the spectators into the rest of a small cell, which can cost more than on a wide face at this coverage. Only a metal atom that is added, bare or in a complex, may bond to spectators, and not if one of its ligands is their like. Any other bond to one counts as another species, and so as another step. Whether such a layer would form, or last at a process's temperature, isn't tested here.", "the_layer_alone_in_rev-vdW-DF2": {"copies_by_their_bonds": {"O to 3 Ru": 12}}, "known_errors": ["Against 9 binding energies of H, O and small molecules on Ru, Rh and Ir, derived from measurements, the mean absolute error was 0.33 eV (29% of the mean size) in rev-vdW-DF2, 0.49 (43%) in r²SCAN+rVV10, 0.33 (29%) in optB88-vdW and 0.29 (25%) in RPBE. In rev-vdW-DF2, all of them were too strong. RPBE's error is mostly that of NH₃ and two alkanes, which it binds too weakly or not at all. In rev-vdW-DF2, 7 differences between them of over 0.2 eV (0.61 on average) were 25% off, and 100% had the right sign. So rev-vdW-DF2 missed our pass mark (0.2 eV and 25%, with differences under 50% off and 85% right in sign). Trends between faces are barely tested. No measured case had a halogen, a precursor or a large ligand, or was on Mo or a compound.", "That check is of clean faces. Among spectators only two values were checked, water's binding among O on Ru and CO's barrier to burning among O on Rh (with 0.44 of a layer, against the measured 0.5), and the mean absolute error was 0.18 eV (20% of the mean size) in rev-vdW-DF2, 0.33 (37%) in r²SCAN+rVV10, 0.18 (21%) in optB88-vdW and 0.27 (30%) in RPBE. These are too few for a pass.", "A lower arrangement may exist. A fragment that is no step's reactant has seldom had such a start.", "Of 161 random states and tops on covered faces, a search twice as long from another seed found one lower by over 0.1 eV for 29 (18%), by 1.12 eV at most, and only a higher one for 25. It found one for 1 of the 2 that had none.", "In 14 random cases with no spin in the narrower cells, VASP's r²SCAN+rVV10 gave the saddles' heights over their two ends within 0.008 eV of this program's on average (1.0% of their mean size), and 0.04 eV at worst."], "search": "The learned potential PET-MAD relaxed 56 starts, and then 32 changes to the lowest. Some were set aside, as a spectator rose out of contact with the slab (11 starts); it broke up (11 starts); two spectators came within bonding distance (4 starts); it bonded to a spectator (2 starts). Another learned potential relaxed the lowest again. DFT relaxed 2 of the proposed structures.", "reaction": "6 CH4(g) + H2O(g) → CH2C(C)C(C)CH2O* + 11 H2(g)", "its_energy_eV": {"covered": {"rev-vdW-DF2": 9.2, "r²SCAN+rVV10": 9.89, "optB88-vdW": 9.28, "RPBE": 11.96, "range": "2.76 eV, 27% of their mean size (0.69 eV without RPBE)", "signs": "agree"}, "clean": {"rev-vdW-DF2": 5.86, "r²SCAN+rVV10": 6.5, "optB88-vdW": 6.01, "RPBE": 8.51}}, "rise_from_the_clean_face_eV": {"rev-vdW-DF2": 3.34, "r²SCAN+rVV10": 3.38, "optB88-vdW": 3.27, "RPBE": 3.45, "range": "0.18 eV, 5% of their mean size (0.11 eV without RPBE)", "signs": "agree"}, "in_rev-vdW-DF2": {"bonded": "C to 3 Ru (×2); C to 1 Ru; O to 2 Ru", "bonded_on_the_clean_face": "C to 3 Ru (×2); C to 1 Ru (×3); O to 2 Ru", "bonds_to_the_slab_Å": {"C1–Ru(s)": [1.97, 1.99, 2.03], "C6–Ru(s)": [2.35], "C7–Ru(s)": [1.96, 1.98, 2.02], "O11–Ru(s)": [2.1, 2.13]}, "own_bonds_Å": {"C1–C2": 1.45, "C2–C3": 1.34, "C2–C6": 1.49, "C6–C7": 1.4, "C6–C8": 1.5, "C8–O11": 1.44}, "bader_charge_e": -0.94, "bader_charges_e": {"C1": -0.39, "C2": 0.04, "C3": 0.01, "C6": -0.04, "C7": -0.39, "C8": 0.47, "O11": -0.9}, "work_function_eV": {"the_layer_alone": 6.48, "with_it": 5.18}, "wavenumbers_cm-1": "82 169 193 251 337 340 373 379 464 518 579 607 635 663 717 730 858 892 916 979 1009 1111 1160 1238 1283 1355 1398 1417 1618 2906 2967 3062 3156", "to_the_nearest_spectators_Å": ["O11–O(l) 2.59", "C1–O(l) 2.69", "C7–O(l) 2.71"], "structure_Å": "C1 0.00 0.00 1.22; C2 -0.53 -0.21 2.55; C3 0.10 -0.24 3.73; H4 -0.41 -0.52 4.65; H5 1.16 0.01 3.79; C6 -1.91 -0.64 2.21; C7 -2.64 0.04 1.23; C8 -2.66 -1.83 2.74; H9 -2.01 -2.67 3.01; H10 -3.28 -1.55 3.61; O11 -3.57 -2.24 1.70; Ru(s) 1.37 -0.78 0.03; Ru(s) 0.03 1.59 0.03; Ru(s) -1.34 -0.82 -0.06; Ru(s) -4.02 -0.86 0.14; Ru(s) -2.67 1.61 0.06; Ru(s) -2.70 -3.06 -0.04; O(l) -2.65 -4.61 1.18; O(l) 1.32 -2.35 1.25; O(l) -1.30 2.39 1.27"}, "run_times": ["a search for a fragment's layers with the learned potential PET-MAD (82 atoms): 707 s on 16 vCPUs (AMD EPYC).", "anneals by molecular dynamics, and relaxations with a learned potential, and not DFT (76 atoms): 113 s on one shared H100.", "relaxations with a learned potential, and not DFT, 2 runs (76 to 87 atoms): 1 to 2 s each on one shared H100.", "rev-vdW-DF2 relaxation of a slab in our DFT code, 6 runs (76 to 87 atoms): 34 to 172 s each on 16 vCPUs (AMD EPYC, Intel Xeon).", "rev-vdW-DF2 single point on a slab in our DFT code, with a search for lower electronic states, 4 runs (76 to 87 atoms): 18 to 1,520 s each on 16 vCPUs (AMD EPYC, Intel Xeon).", "a search for a fragment's poses with the learned potential PET-MAD (75 atoms): 242 s on 16 vCPUs (AMD EPYC).", "a search for a fragment's poses among spectators with the learned potential PET-MAD (87 atoms): 271 s on 16 vCPUs (Intel Xeon).", "r²SCAN+rVV10 single point on a slab in our DFT code, with a search for lower electronic states, 2 runs (76 to 87 atoms): 155 to 169 s each on 16 vCPUs (AMD EPYC).", "optB88-vdW single point on a slab in our DFT code, with a search for lower electronic states, 2 runs (76 to 87 atoms): 57 to 299 s each on 16 vCPUs (AMD EPYC, Intel Xeon).", "RPBE single point on a slab in our DFT code, with a search for lower electronic states, 2 runs (76 to 87 atoms): 37 to 53 s each on 16 vCPUs (AMD EPYC).", "rev-vdW-DF2 force constants of an adsorbate by finite differences in our DFT code, 2 runs (87 atoms): 757 to 936 s each on 16 vCPUs (Intel Xeon)."]}